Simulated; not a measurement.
{"formula": "ZrCuSn", "space_group": "Pnma", "property": "optical response and colour of a metal", "method": {"name": "r²SCAN", "program": "dft", "known_error": "In our tests on 21 metals, its reflectance near 633 nm missed the measured one by 4 percentage points in the median, but by 19 to 28 in copper, TiN and AuAl₂, and in an earlier test by 38 in VN."}, "notes": ["The spectrum is that of independent particles, without local fields or spin–orbit coupling. The free electrons' damping isn't calculated, but taken as 0.1 eV. The transitions between bands are smeared by 0.1 eV, and their lifetimes, which would smooth peaks and dips, are left out.", "A reflectance is a flat surface's at normal incidence, and the colour is that of its mirror reflection in daylight. They and ε are means over polarisations. The film is free-standing and has that mean ε, and the sunlight is AM1.5G. The sphere is far smaller than the wavelength, and a value for a range is a mean over photon energy.", "r²SCAN puts the filled d bands of Cu too high, so any transitions from them begin too low, in a true metal by some tenths of an eV.", "The lowest plasmon is taken as the first energy at which ε₁ rises through zero with an ε₂ under 2, or under 5 if that zero is sharp. The strongest peak of energy loss can lie far higher. Over 8 eV ε₁ often grazes zero, so the plasmon can be many eV wide, and another zero could have counted. Its energy hasn't been tested against measurement."], "caution": "The crystal's structure or ground state is in some doubt; see the notes after the results.", "values": {"unscreened_plasma_energy_of_free_electrons_eV": 3.18, "least_unscreened_plasma_energy_over_polarisations_eV": 2.66, "polarisation_of_plasmon_and_onset": "along a", "lowest_plasmon_eV": 15.59, "interband_onset_eV": null, "reflectance_percent": {"450 nm": 46, "550 nm": 45, "633 nm": 46, "650 nm": 47}, "permittivity_at_633_nm": {"ε1": 5.8, "ε2": 17}, "interband_ε2": {"0.5 eV": 36, "0.75 eV": 29, "1 eV": 24, "1.25 eV": 19, "1.5 eV": 19, "2 eV": 16, "3 eV": 15, "5 eV": 11}, "colour_CIELAB": {"L*": 73, "a*": 1, "b*": -1, "C*": 1}, "sunlight_absorbed_by_an_opaque_piece_percent": 50, "daylight_through_a_10_nm_film_percent": 27, "width_of_hyperbolic_range_eV": 0.0, "absorption_of_a_small_sphere_in_water_um2_per_um3": {"400 to 700 nm": 13, "700 to 1350 nm": 5.6}, "mean_interband_ε2_from_800_to_2500_nm": 25}, "structure": {"cell": {"a": 6.693, "b": 4.332, "c": 7.711}, "sites": [["Zr", "4c", 0.0006, 0.25, 0.2129], ["Cu", "4c", 0.3065, 0.25, 0.9129], ["Sn", "4c", 0.2191, 0.25, 0.5871]], "relaxed_in": "r²SCAN", "starting_structure": "a calculated one from the Materials Project"}, "ground_state": {"method": "r²SCAN", "program": "dft", "energy_above_hull_meV_per_atom": 0, "magnetic_order": "none"}, "notes_on_the_results": {"notes": ["The free electrons' plasma energy is 3.18 eV (3.9 along a, 2.7 along b and 2.8 along c). The plasmon is given for light polarised along a, where the crystal conducts best. That polarisation's ε₁ first rises through zero at 0.73 eV, but with an ε₂ of 28 that is too damped to count as a plasmon. The lowest zero that is sharp, or has little loss, is the plasmon at 15.59 eV.", "For light polarised along a, the ε₂ of the transitions between bands is already over 1 at 0.3 eV, the lowest energy that is looked at, so no onset is given. A clear window, in which it stays under 1 just above the plasmon, is looked for only where the plasmon lies under 5 eV.", "The absorption of a small sphere of it in water has no strong, clear peak between 0.5 and 5 eV, but rises to 45 μm² per μm³ by 5 eV. The sphere's plasmon needs ε₁ near −3.5 and a small ε₂.", "From 5.00 eV to 5.28 eV, ε₁ is negative for one polarisation and positive for another, and that is the widest of several such stretches. But to count as hyperbolic it has to be larger in size than ε₂ in both, and no such range is 0.05 eV wide. Within that stretch it comes nearest at 5.16 eV, where ε is 0.42 + 11i along a, −2.2 + 11i along b and −1.4 + 11i along c.", "The remaining notes are on the crystal's structure and ground state.", "Learned potentials relaxed some other structures of this formula and put them higher, and DFT didn't calculate them, so one may still be lower."]}, "run_times": {"this_property": ["r²SCAN single point with independent-particle optics (12 atoms, 280 k-points, 86 empty bands): 55 min on 4 vCPUs (AMD EPYC)."]}}